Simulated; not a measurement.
{"formula": "Mn4Fe8GeSi3", "space_group": "R-3m", "property": "electric field gradients and quadrupole couplings", "method": {"name": "r²SCAN", "program": "dft", "known_error": "In our tests on 74 crystals, none a known magnet or with a U, 83 quadrupole couplings lay typically 10% from the measured ones, but small ones can be far off, and in four salts with nearly degenerate d orbitals Fe's Mössbauer splittings were mostly 1.6 to 3 times too large."}, "notes": ["The gradients are for atoms at rest. Vzz is the tensor's principal value of largest size. A coupling is the size of eQVzz/h, for the isotope's tabulated quadrupole moment Q (Stone, IAEA, INDC(NDS)-0833, 2021). A site's number counts its element's sites in the structure's order.", "The gradients are those of the magnetic state, whose order, uneven filling of the orbitals or slight distortion can give a site a gradient or an asymmetry that the structure's symmetry forbids. Where it makes a site's atoms differ, the largest is given. An NQR line leaves out the hyperfine field of that order, which would split it.", "The remaining notes are on the crystal's structure and ground state.", "r²SCAN puts the magnetic metals Cr, Fe and Co too low in energy beside many of their compounds, so one that has been made can seem unstable, most of all where that element is among its competing phases.", "r²SCAN can give a metal moments that are too large, or that the real one lacks, and can choose the wrong order."], "structure": {"cell": {"a": 3.95, "c": 38.967}, "sites": [["Mn", "6c", 0, 0, 0.1255], ["Mn", "6c", 0, 0, 0.3759], ["Fe", "6c", 0, 0, 0.0648], ["Fe", "6c", 0, 0, 0.1868], ["Fe", "6c", 0, 0, 0.3125], ["Fe", "6c", 0, 0, 0.4374], ["Ge", "3a", 0, 0, 0], ["Si", "3b", 0, 0, 0.5], ["Si", "6c", 0, 0, 0.2495]], "relaxed_in": "r²SCAN", "starting_structure": "a calculated one from the Materials Project"}, "values": {"sites": {"Mn1": {"Vzz_1e21_V_per_m2": 0.74, "asymmetry": 0.0, "Vzz_axis": "along c (towards a neighbouring Fe)", "isotope": "55Mn", "quadrupole_coupling_size_MHz": 5.89, "highest_NQR_line_MHz": 1.77}, "Mn2": {"Vzz_1e21_V_per_m2": 1.31, "asymmetry": 0.0, "Vzz_axis": "along c (towards a neighbouring Fe)", "isotope": "55Mn", "quadrupole_coupling_size_MHz": 10.4, "highest_NQR_line_MHz": 3.13}, "Fe1": {"Vzz_1e21_V_per_m2": 3.38, "asymmetry": 0.0}, "Fe2": {"Vzz_1e21_V_per_m2": 1.19, "asymmetry": 0.0}, "Fe3": {"Vzz_1e21_V_per_m2": 1.85, "asymmetry": 0.0}, "Fe4": {"Vzz_1e21_V_per_m2": 1.46, "asymmetry": 0.0}, "Ge": {"Vzz_1e21_V_per_m2": 3.04, "asymmetry": 0.0, "isotope": "73Ge", "quadrupole_coupling_size_MHz": 14.4, "highest_NQR_line_MHz": 2.4}, "Si1": {"Vzz_1e21_V_per_m2": 0.33, "asymmetry": 0.0}, "Si2": {"Vzz_1e21_V_per_m2": 0.52, "asymmetry": 0.0}}}, "ground_state": {"method": "r²SCAN", "program": "dft", "energy_above_hull_meV_per_atom": 111, "magnetic_order": "antiferromagnetic"}, "notes_on_the_results": {"notes": ["By Löwdin's projections, Mn1's d orbitals hold 5.76 electrons, and dxy + dx²−y² − (dxz + dyz)/2 − dz² is +0.05, with z along the axis of Vzz; Mn2's d orbitals hold 5.77 electrons, and dxy + dx²−y² − (dxz + dyz)/2 − dz² is +0.07, with z along the axis of Vzz. These counts move charge from anions to cations, so they compare only between sites with like neighbours, and to about 0.03 electron. A positive imbalance makes Vzz more positive, but uneven p orbitals, which aren't counted, often outweigh it.", "At Fe1, Fe2, Fe3, Fe4, Ge, Si1 and Si2, a coarser mesh of k-points may change the gradient by up to a quarter, or by 0.04 × 10²¹ V/m² where it is small."]}, "run_times": {"this_property": ["r²SCAN single point with electric field gradients, 2 runs (16 atoms, spin-polarised): 1.7 min (675 k-points) and 2.5 min (1,024 k-points) on 16 vCPUs (AMD EPYC).", "r²SCAN single point (16 atoms, 1,568 k-points, spin-polarised): 4.0 min on 16 vCPUs (AMD EPYC).", "Together these used 2.2 vCPU-hours."]}}